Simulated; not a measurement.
{"formula": "GaS", "space_group": "P6_3/mmc", "property": "the electronic and static permittivities, Born charges and optical vibrations at Γ", "method": {"name": "the dielectric response, starting from the crystal as relaxed in revPBE", "program": "our DFT code", "run_in": "revPBE", "as_run": ["Our DFT code calculated the response to a field and the vibrations at Γ by perturbation theory in revPBE, for the relaxed crystal. The k-mesh may be coarse for the vibrations. It wasn't refined further, since a small error in their forces would change the static permittivity by under 4%."], "by_quantity": ["birefringence: revPBE, of the electrons alone, at long wavelengths; in size", "refractive index: revPBE, of the electrons alone, at long wavelengths"], "in_general": "Perturbation theory gives the electronic permittivity and, except in most magnets, the Born charges. Where it can't take the ground state's functional, another stands in. Harmonic vibrations give the ions' part. Against measurements, r²SCAN's electronic permittivity was typically 5% off (HSE06's 2%), at worst 31% high or 66% low, and the top frequency 3%. Across 120 crystals, r²SCAN's static permittivity was typically 4% off below 20, and 21% above. Our DFT code gives the electrons' response and force constants. A repeat uses VASP. Our own scripts take slopes where runs give only forces or Berry phases, impose symmetry and sum rules, find the modes, and apply Gonze and Lee's formulas."}, "notes": ["Our DFT code calculated the response to a field and the vibrations at Γ by perturbation theory in revPBE, for the relaxed crystal. The k-mesh may be coarse for the vibrations. It wasn't refined further, since a small error in their forces would change the static permittivity by under 4%."], "caution": "Some of these results are doubtful; see the notes after them.", "values": {"electronic_permittivity": 4.45, "static_permittivity": 6.4, "refractive_index": 2.11, "birefringence": 0.716, "lowest_optical_vibration_at_Γ_in_cm⁻¹": 0, "highest_vibration_at_Γ_without_the_longitudinal_shift_in_cm⁻¹": 341, "highest_vibration_at_Γ_with_the_longitudinal_shift_in_cm⁻¹": 341}, "structure": {"cell": {"a": 3.663, "c": 20.67}, "sites": [["Ga", "4f", "1/3", "2/3", 0.1898], ["S", "4f", "1/3", "2/3", 0.6374]], "relaxed_in": "revPBE", "starting_structure": "a measured one from the Crystallography Open Database"}, "notes_on_the_results": {"notes": ["Electronic permittivity ε∞, with the ions held: 5.39 in the plane of a and b and 2.58 along c, with a mean of 4.45. Well below the gap and above the vibrations, the mean gives a refractive index of 2.110, and the birefringence is 0.716, with the lower index for a field along c.", "Born charges in e, as means over directions: Ga +1.73 (principal values +0.50, +2.34 and +2.34), S −1.73 (principal values −2.34, −2.34 and −0.50).", "Static permittivity, with the ions free and the cell held: 8.21 in the plane of a and b and 2.67 along c, with a mean of 6.37. Of the 1.91 that the ions add to the mean, 1.88 comes from the vibration at 269 cm⁻¹ (kinetic energy 69% S and 31% Ga). The polar vibrations' mean frequency, weighted by what each adds and taken over inverse squares, is 269 cm⁻¹.", "Optical vibrations at Γ, without the longitudinal shift, in cm⁻¹: 0 (×2), 4, 69 (×4), 167, 167, 264 (×2), 264 (×2), 269 (×2), 269* (×2), 311*, 317, 341, 341. Those marked * are infrared-active. The lowest one's kinetic energy is 69% Ga and 31% S, and the highest one's 54% Ga and 46% S. With the field that a long polar wave brings, the polar vibrations reach 332 cm⁻¹ at most, so the highest frequency is still the 341 of one that isn't polar.", "The lowest frequency is too near zero to tell whether the crystal would distort, since for such a vibration a real one under 20 cm⁻¹ can't be told from an imaginary one."], "on_the_method": {"caveats": ["The lowest frequency is too near zero to tell whether the crystal would distort, since for such a vibration a real one under 20 cm⁻¹ can't be told from an imaginary one.", "Its layers, chains or molecules are all but unbound in this functional, so its volume probably depends on where the relaxation stopped."]}}, "run_times": {"this_calculation": ["Our DFT code, revPBE DFPT Γ-point phonons, permittivity and Born charges with their ground state (8 atoms, 128 k-points, 128-point k-mesh for the field's response in a reduced basis): 94 s on 16 vCPUs (Intel Xeon)."]}}